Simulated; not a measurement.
{"formula": "Tb2O3", "space_group": "P-3m1", "property": "relaxed structure and formation energy", "method": {"name": "r²SCAN", "program": "our DFT code", "known_error": "On compounds of trivalent lanthanides with 4f in the core in our tests, it missed measured volumes by 1.5% and five formation enthalpies by 0.1 eV per atom on average. Its competing phases and elements may have used any of our builds. Put on one zero, their energies agreed within 0.13 meV per atom in nine of ten, but about one magnetic run in fifty ended in another state."}, "notes": ["A learned potential took the relaxation's first steps, and DFT finished it. No distortion of lower symmetry was looked for, except any that an order of spins or orbitals brings, so the crystal may be unstable against one.", "The hull is built from a list of measured and predicted phases of these elements, in the same method. Most of those were relaxed by a learned potential and then loosely by DFT, which in a few left the potential's cell as it was.", "A label such as O1 counts that element's sites, in the structure's order.", "The relaxed crystal is itself among the listed phases, one from the Materials Project.", "Tb is calculated as trivalent, with its 4f electrons held in the core, so their moment and levels are left out. Its PAW file is pslibrary's, regenerated with an added f projector that was set by agreement with VASP.", "Holding 4f in the core leaves false steps in formation energy from one lanthanide to the next. In our tests against measurement, and relative to La₂O₃, the sesquioxides in plain r²SCAN are bound too weakly by 0.4 eV for each Pr, 0.25 for Nd and 0.1 for Sm, and too strongly by up to 0.1 for Tb to Er and 0.2 for Tm. Gd's and Lu's, with 4f in the valence, are 0.15 and 0.2 too weak on that scale. The steps are smaller in alloys. The energy above the hull mostly cancels these steps. A frozen 4f shell overstates the lanthanides' contraction. In our r²SCAN tests against measured cells, insulators' volumes were typically 2% too large with Pr or Nd and 1 to 2% too small with Dy to Tm, against 0.5% too large with Y, La or Lu. Tb's filled 4f level can really lie above the anions' bands, and narrow the gap greatly. Tb₂O₃'s measured optical gap is 3.8 eV (quoted by Gillen et al., arXiv:1208.0503), while in our test HSE06 gave 5.1 with Tb's 4f shell frozen.", "The gap in r²SCAN is usually too narrow, unless a real 4f level lies inside it."], "values": {"formation_energy_eV_per_atom": -3.834, "energy_above_hull_meV_per_atom": 37, "band_gap_eV": 4.63, "gap_is_direct": false, "least_direct_gap_eV": 5.12, "density_g_per_cm3": 8.85, "volume_Å3_per_atom": 13.72, "magnetic_order_without_4f_moments": "none", "dimensions_of_bonding": 3, "is_polar": false, "nearest_neighbours_Å": {"Tb–O": 2.21}, "neighbours": {"Tb": "7 O (3 at 2.21, 1 at 2.32 and 3 at 2.58 Å)", "O1": "6 Tb at 2.58 Å", "O2": "4 Tb (3 at 2.21 and 1 at 2.32 Å)"}, "shortest_distances_of_other_pairs_Å": {"Tb–Tb": 3.6}, "lowest_mixture_of_other_formulas": [{"formula": "Tb7O12", "space_group": "R-3", "share_of_atoms": 0.95, "formation_energy_eV_per_atom": -3.438, "structure_is_from": "the Materials Project"}, {"formula": "Tb", "share_of_atoms": 0.05}], "energy_above_that_mixture_meV_per_atom": -568}, "measured": ["Measured on Tb2O3 (Ia-3): band gap 3.7 eV.", "Measured on Tb2O3 (Ia-3): band gap 3.8 eV (optical edge).", "Measured on Tb2O3 (Ia-3): density 7.87 g/cm³.", "Measured on Tb2O3 (cubic, Ia-3): density 7.91 g/cm³ (298 K).", "Measured on Tb2O3 (cubic, Ia-3): formation enthalpy -1865.2 kJ/mol (298 K).", "Measured on Tb2O3 (Ia-3): formation enthalpy -1870 kJ/mol.", "Measured on Tb2O3 (Ia-3): formation enthalpy -1865 kJ/mol, or -3.866 eV/atom (powder, 298.15 K, assessed solution calorimetry).", "Measured on Tb2O3 (C2/m): volume 14.19 Å³/atom (diffraction)."], "structure": {"cell": {"a": 3.684, "c": 5.837}, "sites": [["Tb", "2d", "1/3", "2/3", 0.2489], ["O", "1a", 0, 0, 0], ["O", "2d", "1/3", "2/3", 0.6459]], "relaxed_in": "r²SCAN", "before_relaxation": {"source": "a calculated one from the Open Quantum Materials Database", "space_group": "P-3m1", "cell": {"a": 3.685, "c": 5.821}, "sites": [["Tb", "2d", "1/3", "2/3", 0.2483], ["O", "1a", 0, 0, 0], ["O", "2d", "1/3", "2/3", 0.646]]}}, "notes_on_the_results": {"notes": ["Through its 7 O, Tb shares edges with 12 Tb, and corners with 3 Tb.", "The formation energy is relative to hcp Tb (taken without spin, though weak 5d moments would lower that metal by about 20 meV per atom in r²SCAN with 4f frozen) and O₂ molecules.", "The crystal lies 37 meV per atom above another structure of this formula, a measured one (COD 1537837) in space group Ia-3. That structure has a formation energy of −3.871 eV per atom and 15.2 Å³ per atom, and is listed with 40 atoms in its primitive cell. On its own mesh of k-points, that structure's gap is 4.4 eV in r²SCAN.", "No moments survive from a start with parallel spins.", "The band gap is indirect, from Γ to K. The least direct gap lies at Γ."]}, "run_times": {"relaxation_and_ground_state": ["The learned potential PET-OMat, first guess at the structure, which DFT may not use (5 atoms): 8 s on 4 vCPUs (AMD EPYC).", "Our DFT code, r²SCAN single point, 2 runs (5 atoms): 4 s (196 k-points, spin-polarised) and 6 s (700 k-points) on 4 vCPUs (AMD EPYC).", "Our DFT code, r²SCAN relaxation (5 atoms, 196 k-points, 5 steps): 7 s on 4 vCPUs (AMD EPYC).", "Our DFT code, r²SCAN single point with band energies, 2 runs (5 atoms, 144 k-points): 5 s (bands at 16 k-points) and 8 s (bands at 126 k-points) on 4 vCPUs (AMD EPYC).", "Together these used 2.5 vCPU-minutes."]}}